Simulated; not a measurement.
{"formula": "BaFeN3", "space_group": "C2/m", "property": "electric field gradients and quadrupole couplings", "method": {"name": "r²SCAN", "program": "dft", "known_error": "In our tests on 74 crystals, none a known magnet or with a U, 83 quadrupole couplings lay typically 10% from the measured ones, but small ones can be far off, and in four salts with nearly degenerate d orbitals Fe's Mössbauer splittings were mostly 1.6 to 3 times too large."}, "notes": ["The gradients are for atoms at rest. Vzz is the tensor's principal value of largest size. A coupling is the size of eQVzz/h, for the isotope's tabulated quadrupole moment Q (Stone, IAEA, INDC(NDS)-0833, 2021). A site's number counts its element's sites in the structure's order.", "The gradients are those of the magnetic state, whose order, uneven filling of the orbitals or slight distortion can give a site a gradient or an asymmetry that the structure's symmetry forbids. Where it makes a site's atoms differ, the largest is given. An NQR line leaves out the hyperfine field of that order, which would split it.", "The remaining notes are on the crystal's structure and ground state.", "r²SCAN can give a metal moments that are too large, or that the real one lacks, and can choose the wrong order."], "caution": "Some of these results are doubtful; see the notes after them.", "structure": {"cell": {"a": 11.74, "b": 4.223, "c": 7.668, "beta": 98.28}, "sites": [["Ba", "4i", 0.1841, 0, 0.2777], ["Fe", "4i", 0.4688, 0, 0.3528], ["N", "4i", 0.363, 0, 0.9847], ["N", "4i", 0.3835, 0, 0.5304], ["N", "4i", 0.411, 0, 0.1296]], "relaxed_in": "r²SCAN", "starting_structure": "a calculated one from the Alexandria database"}, "values": {"sites": {"Ba": {"Vzz_1e21_V_per_m2": 4.02, "asymmetry": 0.49, "isotope": "137Ba", "quadrupole_coupling_size_MHz": 22.9, "highest_NQR_line_MHz": 11.9}, "Fe": {"Vzz_1e21_V_per_m2": 10.7, "asymmetry": 0.92}, "N1": {"Vzz_1e21_V_per_m2": -2.29, "asymmetry": 0.73, "Vzz_axis": "towards a neighbouring N", "isotope": "14N", "quadrupole_coupling_size_MHz": 1.13, "highest_NQR_line_MHz": 1.06}, "N2": {"Vzz_1e21_V_per_m2": -1.32, "asymmetry": 0.64, "Vzz_axis": "at 27° to its shortest bond (to Fe)", "isotope": "14N", "quadrupole_coupling_size_MHz": 0.652, "highest_NQR_line_MHz": 0.594}, "N3": {"Vzz_1e21_V_per_m2": -4.3, "asymmetry": 0.26, "Vzz_axis": "towards a neighbouring N", "isotope": "14N", "quadrupole_coupling_size_MHz": 2.12, "highest_NQR_line_MHz": 1.73}}}, "ground_state": {"method": "r²SCAN", "program": "dft", "energy_above_hull_meV_per_atom": 146, "magnetic_order": "antiferromagnetic"}, "notes_on_the_results": {"notes": ["By Löwdin's projections, N1's p orbital along the axis of Vzz holds 1.24 electrons, and the two across it 1.23 each on average; N2's p orbital along the axis of Vzz holds 1.41 electrons, and the two across it 1.41 each on average; N3's p orbital along the axis of Vzz holds 1.28 electrons, and the two across it 1.23 each on average. These counts move charge from anions to cations, so they compare only between sites with like neighbours, and to about 0.03 electron. In our tests an imbalance of under 0.2 electron followed the gradient poorly.", "At Ba and Fe, a coarser mesh of k-points may change the gradient by up to a quarter, or by 0.04 × 10²¹ V/m² where it is small.", "Where the asymmetry is near 1, Vzz's sign and axis say little.", "The remaining notes are on the crystal's structure and ground state.", "The crystal lies 146 meV per atom above another structure of this formula, one from Alexandria in space group Cmcm.", "Without a U, r²SCAN may turn an insulating nitride with moments into a metal: in our tests HSE06 opened a gap of over 0.3 eV in 12 of 40 such metals."]}, "run_times": {"this_property": ["r²SCAN single point with electric field gradients, 2 runs (20 atoms, spin-polarised): 45 s (288 k-points) and 86 s (540 k-points) on 16 vCPUs (AMD EPYC).", "r²SCAN single point (20 atoms, 288 k-points, spin-polarised): 57 s on 16 vCPUs (AMD EPYC).", "Together these used 50 vCPU-minutes."]}}